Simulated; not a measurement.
{"formula": "Ir2SnP", "space_group": "P2_1/c", "property": "Mössbauer parameters", "of": {"nucleus": "193Ir"}, "method": {"name": "r²SCAN", "program": "dft", "known_error": "These runs use's own PAW data, which differ from the ground state's."}, "notes": ["Spin–orbit coupling is left out, which can move the gradients at and beside Ir and Sn. In our tests it moved some heavy elements' by next to nothing, and Bi's in Bi₂Se₃ by over half."], "caution": "The crystal's structure or ground state is in some doubt; see the notes after the results.", "structure": {"cell": {"a": 7.339, "b": 6.603, "c": 5.58, "beta": 91.08}, "sites": [["Ir", "4e", 0.0888, 0.1882, 0.5574], ["Ir", "4e", 0.3282, 0.7216, -0.0054], ["Sn", "4e", 0.3778, 0.1009, 0.2123], ["P", "4e", 0.1179, 0.5931, 0.2827]], "relaxed_in": "r²SCAN", "starting_structure": "a guess, made by putting other elements into another crystal's structure, and relaxing or resizing it with learned potentials"}, "values": {"sites": {"Ir1": {"isomer_shift_mm_per_s": -0.68, "quadrupole_splitting_mm_per_s": -1.14, "Vzz_1e21_V_per_m2": -6.94, "asymmetry": 0.64, "Vzz_axis": "at 54° to its shortest bond (to P)"}, "Ir2": {"isomer_shift_mm_per_s": -0.69, "quadrupole_splitting_mm_per_s": -2.04, "Vzz_1e21_V_per_m2": -13.0, "asymmetry": 0.34, "Vzz_axis": "at 66° to its shortest bond (to P)"}}, "mean_isomer_shift_mm_per_s": -0.68}, "ground_state": {"method": "r²SCAN", "program": "dft", "energy_above_hull_meV_per_atom": 2, "magnetic_order": "none"}, "notes_on_the_results": {"notes": ["The parameters are for atoms at rest. Velocities are for the γ ray of 73 keV. The splitting has the sign of eQVzz, for the ground level's tabulated quadrupole moment Q of +751 mb (Stone, IAEA, INDC(NDS)-0833, 2021). A site's number counts its element's sites in the structure's order.", "By Löwdin's projections in the DFT code, Ir1's d orbitals hold 8.10 electrons, and dxy + dx²−y² − (dxz + dyz)/2 − dz² is −0.03, with z along the axis of Vzz; Ir2's d orbitals hold 8.15 electrons, and dxy + dx²−y² − (dxz + dyz)/2 − dz² is +0.10, with z along the axis of Vzz. These counts move charge from anions to cations, so they compare only between sites with like neighbours, and to about 0.03 electron. A positive imbalance makes Vzz more positive, but uneven p orbitals, which aren't counted, often outweigh it.", "The isomer shift is against Ir metal, from the density at the nucleus by a straight line that is fitted to the measured shifts of 7 sites. So few sites make the known error itself unsure, and five of them are complex ions, which we calculated in salts of our own choice.", "The remaining notes are on the crystal's structure and ground state.", "The crystal's relaxation moved far from the starting structure.", "The ground state's bands, in r²SCAN, touch or overlap only slightly, and that functional can close a real gap."]}, "run_times": {"this_property": ["r²SCAN single point with electric field gradients (16 atoms, 672 k-points): 57 s on 16 vCPUs (Intel Xeon).", "r²SCAN single point with electric field gradients on a coarser k-mesh as a check (16 atoms, 336 k-points): 90 s on 4 vCPUs (Intel Xeon).", "r²SCAN single point (16 atoms, 336 k-points): 31 s on 16 vCPUs (Intel Xeon).", "Together these used 29 vCPU-minutes."]}}